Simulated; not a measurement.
{"formula": "Zr4Ni2N", "space_group": "Fd-3m", "property": "vacancy", "of": {"defect": "N vacancy", "charge": 0}, "method": {"name": "r²SCAN supercell, relaxed in a fixed cell", "program": "dft", "known_error": "In 25 pure metals the vacancy's energy was 0.3 eV from the measured one on average and up to 1.1 eV off; no alloy or metallic compound was checked, and of magnetic compounds only two oxides, whose O vacancies were 0.3 and 0.9 eV too high."}, "notes": ["It is in a supercell of 56 atoms that repeats every 8.6 Å.", "In the compound the chemical potential of N is at most its element's, and wherever it is lower, the vacancy costs less by as much."], "structure": {"origin_choice": 2, "cell": {"a": 12.185}, "sites": [["Zr", "16c", 0, 0, 0], ["Zr", "48f", 0.4415, 0.125, 0.125], ["Ni", "32e", 0.2163, 0.2163, 0.2163], ["N", "16d", 0.5, 0.5, 0.5]], "relaxed_in": "r²SCAN", "starting_structure": "a calculated one from the Materials Project"}, "values": {"formation_energy_with_its_atom_put_in_its_element_eV": 4.63, "the_same_with_no_atom_moved_eV": 4.84, "element_as": "N₂ molecules", "change_of_net_moment_muB": 0.0}, "ground_state": {"method": "r²SCAN", "program": "dft", "energy_above_hull_meV_per_atom": 37, "magnetic_order": "none"}, "notes_on_the_results": {"notes": ["Relaxing moves the nearest atoms: 6 Zr by 0.05 Å outwards.", "A learned potential (PET-OMat) gave DFT its first guess, and found no other low minimum by pushing the atoms around this vacancy."]}, "run_times": {"this_property": ["The learned potential PET-OMat, relaxations of a supercell with a vacancy (55 atoms, 1 defect position): 32 s on 16 vCPUs (AMD EPYC).", "r²SCAN relaxation in a fixed cell, 2 runs (25 k-points): 57 s (55 atoms, 5 steps) and 58 s (56 atoms, 6 steps) on 16 vCPUs (Intel Xeon).", "r²SCAN single point, 5 runs: from 22 s (55 atoms, 25 k-points) to 3.5 min (55 atoms, 200 k-points) on 16 vCPUs (Intel Xeon), summing to 8.0 min.", "r²SCAN single point (28 atoms, 50 k-points): 35 s on 4 vCPUs (Intel Xeon).", "Together these used 2.8 vCPU-hours.", "Its runs, timed or not, include those on the perfect crystal, but not any shared ones behind its element's energy."]}}